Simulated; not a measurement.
{"formula": "Yb3Os2O10", "space_group": "C2/m", "property": "plasma frequency and Fermi velocity", "method": {"name": "r²SCAN", "program": "The DFT code and BoltzTraP2 26.3.1", "known_error": "In our tests on 28 metals, its plasma frequencies missed the measured ones by 13% in the median and were mostly too high, most of all in the magnets Fe and FeSn, at 1.7 and 2.6 times the measured."}, "notes": ["BoltzTraP2 interpolated the bands from 464 irreducible k-points. The sums over the Fermi surface are at 300 K, without spin–orbit coupling. The plasma frequency is Drude's, unscreened. All electrons are taken to have one mean free path λ, which isn't calculated. Correlations that make electrons heavier are left out.", "These are the figures of the magnetic order that is given, and can change much with that order.", "The remaining notes are on the crystal's structure and ground state.", "r²SCAN binds trivalent Yb too weakly, by about 0.6 eV for each Yb atom beyond its usual error, and divalent YbCl₂ by 0.4, in our tests against measurement. It also puts Yb's filled 4f levels too high, which narrows the gap of a compound of divalent Yb or closes it.", "r²SCAN can give a metal moments that are too large, or that the real one lacks, and can choose the wrong order."], "caution": "The crystal's structure or ground state is in some doubt; see the notes after the results.", "structure": {"cell": {"a": 7.5, "b": 7.509, "c": 6.785, "beta": 113.96}, "sites": [["Yb", "2a", 0, 0, 0], ["Yb", "4h", 0, 0.2538, 0.5], ["Os", "4i", 0.3679, 0, 0.8211], ["O", "4i", 0.0891, 0, 0.7139], ["O", "4i", 0.3407, 0, 0.0947], ["O", "4i", 0.3361, 0, 0.5245], ["O", "8j", 0.1328, 0.2522, 0.2157]], "relaxed_in": "r²SCAN", "starting_structure": "a guess, made by putting other elements into another crystal's structure, and relaxing or resizing it with learned potentials"}, "values": {"plasma_frequency_eV": 0.54, "rms_fermi_velocity_1e5_m_per_s": 0.4, "resistivity_times_mean_free_path_1e-16_ohm_m2": 81.4, "lowest_plasma_frequency_eV": 0.34, "highest_plasma_frequency_eV": 0.67, "resistivity_times_mean_free_path_along_best_axis_1e-16_ohm_m2": 54.5, "resistivity_times_mean_free_path_along_worst_axis_1e-16_ohm_m2": 162}, "ground_state": {"method": "r²SCAN", "program": "dft", "energy_above_hull_meV_per_atom": 47, "magnetic_order": "antiferromagnetic", "kind_of_order_is_decided_in_this_method": false}, "notes_on_the_results": {"notes": ["The plasma frequency is 0.67 eV along b, 0.55 at 16° from c and 0.34 at 16° from the normal to the bc plane, with a root mean square of 0.54. On their own k-mesh, these sums have 0.81 states per eV and atom at the Fermi level.", "The resistivity times λ is 54.5 × 10⁻¹⁶ Ω m² along b, 81.2 at 17° from c and 162 at 17° from the normal to the bc plane, with a harmonic mean of 81.4.", "The remaining notes are on the crystal's structure and ground state.", "The magnetic order is undecided, since the lowest states are too close to rank with confidence.", "With an open 4f shell on Yb, the crystal may really have a gap: in our tests r²SCAN left none in NaYbS₂, to which HSE06 gave 2.2 eV.", "The ground state leaves out spin–orbit coupling, which is strong on Os, and can change or remove the moments, and with them the order and any gap.", "A further run with spin–orbit coupling ended with markedly other moments than the ground state's, which may or may not be the coupling's doing."]}, "run_times": {"this_property": ["r²SCAN single point with band energies, 8 runs (30 atoms, 7×7×7 k-mesh, spin-polarised): from 3.5 min (bands at 65 k-points) to 6.0 min (bands at 160 k-points) on 16 vCPUs (Intel Xeon), summing to 36 min.", "BoltzTraP2, band interpolation and Boltzmann transport, 3 runs (30 atoms, 16 bands): from 5 s (179 irreducible k-points) to 6 s (65 irreducible k-points) on 4 vCPUs (AMD EPYC), summing to 16 s.", "Together these used 9.7 vCPU-hours."]}}